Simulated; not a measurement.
{"title": "Selective deposition: H₂ [hydrogen] on what Mo(NMe₂)₄ [tetrakis(dimethylamido)molybdenum] leaves on TiN(111), with a full layer of O in the places of the next N, and H on one O in three", "notation": "A star marks what is bound to the surface. NMe₂ is dimethylamido. Where an atom is called the face's, it may be the fragment's.", "series": [{"series": "Selective deposition: H₂ [hydrogen] on what Mo(NMe₂)₄ [tetrakis(dimethylamido)molybdenum] leaves on each surface", "what_changes": "the surface"}, {"series": "Selective deposition: H₂ [hydrogen] on what each precursor leaves on TiN(111), with a full layer of O in the places of the next N, and H on one O in three", "what_changes": "the precursor"}, {"series": "Selective deposition: each co-reactant on what Mo(NMe₂)₄ [tetrakis(dimethylamido)molybdenum] leaves on TiN(111), with a full layer of O in the places of the next N, and H on one O in three", "what_changes": "the co-reactant"}], "method": {"slab": "The slab was cut from the bulk crystal, with 7 atomic layers, of which 4 are Ti. The lowest 3 are held at the bulk's places. A held layer of O covers its back. It carries the product of the fastest first reaction that was found, O–H* + Mo(NMe₂)₄ → O–Mo(NMe₂)₃* + HNMe₂. For this record DFT relaxed all but the 48 held atoms of the slab's 139 (MoTi₄₈C₆H₂₁N₃₉O₂₄), in a periodic cell of 10.35 by 10.35 Å at 120° (0.93 nm²) that is 30 Å high.", "dft": "Plane-wave PAW DFT, with a cutoff of 540 eV (around which the plane waves fade out), a 3×3 mesh of k-points shifted from Γ by 0.5 and 0.5 of a step, Gaussian smearing of 0.2 eV and a dipole correction. Each gas is one molecule in a box, at the same cutoff. Structures were converged on r²SCAN+rVV10's own forces, to 0.03 eV/Å unless a doubt says otherwise, by our optimiser, in which a learned potential only chooses the next point. Each energy is then a single point with a search for lower electronic states, magnetic ones included. The values in optB88-vdW, rev-vdW-DF2 and RPBE are such single points on r²SCAN+rVV10's structures, and not those methods' own minima or saddles. RPBE has no dispersion term, so can put a state that dispersion binds, as it does a large adsorbed molecule, far too high.", "search_for_poses": "The bound state is the lowest unreacted one that the searches for reactions met, so only places near the reacting sites were tried.", "search_for_reactions": "The sorts of reaction were chosen by rule, from the molecule's groups and the face's sites. Each was searched with the potential PET-MAD (PET-MAD-S 1.6, learned from r²SCAN without spin), with D3(BJ) added, from many docked starts at a few sites of each kind, by climbing from half-made bonds and by driving them. DFT followed the likeliest paths of the likeliest sorts, going by their tops and by how firmly their products are held. A product is its own path's, and a lower one may lie at another site. A saddle has a negative curvature in DFT, and was followed down on both sides. No barrier was searched for between the gas, the bound state and a path's own start. A lower path, or another reaction altogether, may exist.", "warnings": "The optimiser's points go through the program's interface for dynamics, which can warn of a trajectory's energy whenever the search jumps to an unrelated structure. A real change of electronic state at a given structure shows against its single point, and is then listed as a doubt.", "states": "All of these are r²SCAN+rVV10's, unless a key names another method. An atom's number is its place in the cell, and a bonded neighbour is any atom within about 1.3 times the sum of the covalent radii, which at a saddle can be a mere contact. Energies count from the surface before the step, with any arriving gas far away. An imaginary wavenumber is from DFT's curvature along a direction that the optimiser's model gave, so its size is a lower limit. Atoms' moments are Hirshfeld's. Where a molecule has no bound empty level, its LUMO is a state of its box. A d band's centre is taken from 10 eV below the Fermi level to 5 eV above. The dipole is the whole cell's, and is positive where its positive end is on top. Lists of vibrations hold the other atoms still, and so can give a smaller imaginary one. Positions are those of the molecule and the atoms that hold it, with the vacuum along +z."}, "known_errors": ["This method's transition states missed our check against measurements: r²SCAN+rVV10 put 18 of 19, mostly of small molecules on silicon and metals, lower against the gas than experiments do, and was off by 0.38 eV on average (76% of their mean size, or 3.7 decades in a rate at 250 °C), and rev-vdW-DF2 by 0.30 eV (59%). A second check judged r²SCAN+rVV10's mean errors by pass marks that we fixed beforehand. Its measurements are mostly of small molecules, and its desorptions mostly of weakly bound ones, near 200 K. The 55 free-energy barriers to desorption from metals were 22% off, mostly too high, which passes, but is no better than guessing one value for all (rev-vdW-DF2 was 30% off, mostly too low, and misses). Without Au and Ag r²SCAN+rVV10's error is 32%, which would miss. The 31 on bare oxides and graphite were 18% off, which passes (rev-vdW-DF2 was 29% off, and misses). The 20 prefactors of desorption were 1.5 decades off, mostly too high, which only just passes, but is no better than guessing one value for all. The 16 free-energy barriers to a first reaction on metals were 26% off, mostly too low, which misses (rev-vdW-DF2 was 26% off, mostly too low, and misses). The 14 free-energy barriers to a layer's decomposition on metals were 51% off, mostly too high, which misses, and is no better than guessing one value for all (rev-vdW-DF2 was 50% off, and misses). The worst was four times too high, in a perfect layer that left its fragments no free site, and 3 more layers gave no value. The 10 chances that a precursor reacts at a collision were 4.2 decades off, too high in 8, which misses, and is no better than guessing one value for all (rev-vdW-DF2 was 4.0 decades off, too high in 8, and misses). About half of those references are our estimates from the dose that saturates a face, whereas the calculation is for its best site. The 12 chances that H₂ or CH₄ reacts at a collision with a metal were 1.6 decades off, too high in 12, which passes (rev-vdW-DF2 was 1.0 decades off, too high in 10, and passes). The 43 full layers' densities were 27% off, which misses. On metals the outcome was right for 42 of 43 molecules that react on heating, and 18 of 27 that leave whole, which misses. Another 5 of its slowest cases hadn't ended. No rate was checked for a precursor of Mo, Ru or Hf, on a native oxide, or for any precursor on a layer.", "In r²SCAN+rVV10, 39 bound states moved by 0.02 eV on average (1% of the binding), and by 0.2 eV at most. The tops of 34 fastest reactions moved by 0.11 eV (11% of the barrier): four were lower by 0.1 to 0.5 eV, and three were higher, the worst by 0.8 and 1.2 eV. Once a slower reaction's top fell by 0.5 eV, which made it the fastest. Both searches share their potentials and their rules for sites, so they can miss the same path.", "Outside the rates, energies are electronic ones, extrapolated to no smearing, with no zero-point, thermal or entropy terms and no spin–orbit coupling. They hold for this slab and coverage, and the slab's size wasn't varied for this case.", "The face is one ideal slab, without steps, defects or impurities other than any that its description names, and it carries one such molecule in each cell.", "These are calculated steps on ideal slabs, and no forecast of whether or where a film grows, even where the methods agree. A rule that we built on such steps called 22 of 50 published cases of selective deposition rightly (44%), where always saying “no selectivity” gets 25.", "Our oxidised TiN ends in a closed, ordered layer, in which each O is bonded to three Ti, with no terminal OH or open Ti. In r²SCAN+rVV10 at 250 °C, eight inhibitors reacted 3 to 26 decades more slowly on it than on our amorphous TiO₂, so a real, disordered oxide on TiN may be far more reactive."], "doubts": ["The full, ordered layer is an idealised ending.", "The fragment is taken as given. By r²SCAN+rVV10 at 250 °C and 10 Pa it forms at 10^4.1 s⁻¹ for each site. That first reaction has doubts of its own."], "binding": {"value": {"quantity": "adsorption energy, which is negative where it binds. With its sign turned it's the barrier to desorption, if none lies in the way of adsorption", "eV": {"r²SCAN+rVV10": -0.12, "optB88-vdW": -0.16, "rev-vdW-DF2": -0.13, "RPBE": 0.03}, "agreement": "The slab's 3 methods with dispersion agree on the sign, and span 0.04 eV, or 33% of r²SCAN+rVV10's value."}, "held_by": "no bond or hydrogen bond, going by distances", "shortest_distances_Å": {"its H to the face's O": 2.4}, "states": {"the surface alone": {"bonded_neighbours_Å": {"Ti78": "O89 1.97, O91 1.98, O87 2.10, N66 2.03, N63 2.11, N62 2.13", "O91": "Ti82 1.97, Ti78 1.98, Ti81 1.99"}, "bader_charges_e": {"Ti78": 1.99, "O91": -1.24}, "moments_muB": {"cell": 0.85, "Ti78": 0.0, "O91": 0.0}, "work_function_eV": 2.75, "d_band_centres_from_the_fermi_level_eV": {"Ti78": 0.66}, "dipole_e_Å": 1.63}, "the free molecule": {"bonded_neighbours_Å": {"H140": "H141 0.74"}, "bader_charges_e": {"H140": 0.0}, "homo_lumo_gap_eV": {"r²SCAN+rVV10": 10.91}}, "the bound molecule": {"bonded_neighbours_Å": {"Ti78": "O89 1.97, O91 1.99, O87 2.10, N66 2.03, N63 2.11, N62 2.13", "O91": "Ti82 1.97, Ti78 1.99, Ti81 1.99", "H140": "H141 0.75"}, "bader_charges_e": {"Ti78": 1.99, "O91": -1.25, "H140": 0.04, "sum over the atoms from the gas": 0.0}, "moments_muB": {"cell": 0.86, "Ti78": 0.0, "O91": 0.0, "H140": 0.0}, "work_function_eV": 2.78, "dipole_e_Å": 1.61}}, "vibrations": {"method": "r²SCAN+rVV10, harmonic, with imaginary wavenumbers written as negative", "moving_atoms": "H2", "zero_point_energy_less_the_reactants_eV": 0.07, "wavenumbers_per_cm": [4314, 426, 317, 220, 132, 85]}, "positions_Å": "N62 -3.46 11.96 13.06; N63 -6.04 13.45 13.07; N66 -3.44 14.95 13.07; Ti78 -4.28 13.52 14.24; Ti81 -1.83 11.90 14.26; Ti82 -1.69 14.84 14.24; O87 -5.16 11.97 15.35; O89 -5.18 14.94 15.28; O91 -2.60 13.42 15.28; H140 -3.44 13.43 17.52; H141 -3.74 13.37 18.21"}, "reactions": [{"sort": "transfer of its hydrogen to the fragment's NMe₂", "equation": "Mo(NMe₂)₃* + H₂ → MoH(NMe₂)₂* + HNMe₂", "reacting_bonds": {"where_the_path's_search_began": "at the grafted Mo, with the molecule's hydrogen going straight to the NMe₂", "bonds_to_form": ["H141–N123", "Mo112–H140"], "bonds_to_break": ["H140–H141"], "bonds_free_to_break_or_stay": ["Mo112–N123"]}, "outcome": "One saddle was found on the path.", "values": [{"quantity": "barrier, from the bound molecule to the highest saddle", "eV": {"r²SCAN+rVV10": 1.73, "optB88-vdW": 1.76, "rev-vdW-DF2": 1.68, "RPBE": 1.61}, "agreement": "The slab's 3 methods with dispersion span 0.08 eV, or 5% of r²SCAN+rVV10's value."}, {"quantity": "energy of the highest saddle, from the reactants apart", "eV": {"r²SCAN+rVV10": 1.6, "optB88-vdW": 1.6, "rev-vdW-DF2": 1.56, "RPBE": 1.65}, "agreement": "The slab's 3 methods with dispersion agree on the sign, and span 0.04 eV, or 3% of r²SCAN+rVV10's value. RPBE, without dispersion, has the same sign as r²SCAN+rVV10."}, {"quantity": "energy of the path's last minimum, from the reactants apart. It lies near or above the products apart, and no barrier between the two is known", "eV": {"r²SCAN+rVV10": 0.82, "optB88-vdW": 0.82, "rev-vdW-DF2": 0.79, "RPBE": 0.8}, "agreement": "The slab's 3 methods with dispersion agree on the sign, and span 0.03 eV, or 4% of r²SCAN+rVV10's value. RPBE, without dispersion, has the same sign as r²SCAN+rVV10."}, {"quantity": "reaction energy with the by-product in the gas, from the reactants apart", "eV": {"r²SCAN+rVV10": 0.6, "optB88-vdW": 0.64, "rev-vdW-DF2": 0.47, "RPBE": -0.25}, "agreement": "The slab's 3 methods with dispersion agree on the sign, and span 0.17 eV, or 28% of r²SCAN+rVV10's value. RPBE, without dispersion, has the opposite sign to r²SCAN+rVV10."}], "states": [{"state": "the path's start", "is": "a minimum", "energy_eV": -0.12, "lengths_Å": {"H141–N123": 3.41, "Mo112–H140": 4.62, "H140–H141": 0.75, "Mo112–N123": 1.99}, "bonded_neighbours_Å": {"Mo112": "N114 1.95, N132 1.95, N123 1.99, O85 2.17, O98 2.19, O86 2.25", "N123": "C122 1.45, C124 1.45, Mo112 1.99", "H140": "H141 0.75", "H141": "H140 0.75"}, "bader_charges_e": {"Mo112": 2.21, "N123": -1.11, "H140": 0.04, "H141": -0.05, "sum over the atoms from the gas": 0.0}, "moments_muB": {"cell": 0.86, "Mo112": 0.88, "N123": 0.01, "H140": 0.0, "H141": 0.0}, "work_function_eV": 2.78, "dipole_e_Å": 1.61}, {"state": "the saddle", "is": "a saddle", "energy_eV": 1.6, "lengths_Å": {"H141–N123": 1.39, "Mo112–H140": 1.98, "H140–H141": 0.93, "Mo112–N123": 2.16}, "angles_deg": {"H140–H141–N123": 156, "Mo112–N123–H141": 62, "H141–H140–Mo112": 73, "N123–Mo112–H140": 67}, "imaginary_wavenumber_per_cm": 1084, "bonded_neighbours_Å": {"Mo112": "H141 1.93, H140 1.98, N132 1.94, N114 1.95, N123 2.16, O98 2.23, O85 2.24", "N123": "C122 1.44, C124 1.44, Mo112 2.16", "H140": "H141 0.93, Mo112 1.98", "H141": "H140 0.93, Mo112 1.93"}, "bader_charges_e": {"Mo112": 2.01, "N123": -1.15, "H140": -0.29, "H141": 0.25}, "work_function_eV": 3.06, "dipole_e_Å": 1.47}, {"state": "the path's end", "is": "a minimum", "energy_eV": 0.82, "lengths_Å": {"H141–N123": 1.01, "Mo112–H140": 1.7, "H140–H141": 1.79, "Mo112–N123": 2.46}, "bonded_neighbours_Å": {"Mo112": "H140 1.70, N132 1.95, N114 1.96, N123 2.46, O85 2.15, O98 2.16", "N123": "H141 1.01, C124 1.47, C122 1.47, Mo112 2.46", "H140": "Mo112 1.70", "H141": "N123 1.01"}, "bader_charges_e": {"Mo112": 1.95, "N123": -1.03, "H140": -0.3, "H141": 0.37}, "work_function_eV": 2.32, "dipole_e_Å": 1.85}, {"state": "the surface after the step", "is": "a minimum", "lengths_Å": {"Mo112–H140": 1.75}, "bonded_neighbours_Å": {"Mo112": "H140 1.75, N132 1.96, N114 1.97, O86 2.13, O98 2.14, O85 2.17", "H140": "Mo112 1.75"}, "bader_charges_e": {"Mo112": 1.87, "H140": -0.44}, "work_function_eV": 3.61, "dipole_e_Å": 1.18}, {"state": "the leaving gas", "is": "a molecule of C₂H₇N", "lengths_Å": {"H141–N123": 1.01}, "bonded_neighbours_Å": {"N123": "H141 1.01, C124 1.45, C122 1.45", "H141": "N123 1.01"}, "bader_charges_e": {"N123": -1.03, "H141": 0.34}, "homo_lumo_gap_eV": {"r²SCAN+rVV10": 5.15}}], "vibrations_at_its_top": {"method": "r²SCAN+rVV10, harmonic, with imaginary wavenumbers written as negative", "moving_atoms": "C2H8MoNO", "zero_point_energy_less_the_reactants_eV": 0.1, "wavenumbers_per_cm": [3119, 3094, 2958, 2936, 2924, 2900, 2091, 1714, 1503, 1487, 1482, 1469, 1442, 1418, 1273, 1246, 1167, 1139, 1090, 1058, 939, 837, 674, 502, 470, 427, 369, 319, 309, 305, 244, 227, 208, 175, 159, 128, 107, 86, -1085]}, "positions_Å": {"the saddle": "O85 -2.60 7.55 15.39; O98 -5.13 8.98 15.38; Mo112 -3.63 8.72 17.00; N114 -1.93 8.86 17.95; C122 -6.27 10.13 18.20; N123 -5.02 9.47 18.48; C124 -4.85 9.15 19.88; H125 -6.40 10.31 17.14; H126 -6.36 11.08 18.75; H127 -7.13 9.51 18.52; H128 -5.65 8.49 20.24; H129 -3.89 8.64 20.04; H130 -4.87 10.06 20.50; N132 -4.23 7.02 17.71; H140 -3.51 10.68 17.27; H141 -4.11 10.36 17.91", "the surface after the step": "O85 -2.52 7.36 15.41; O86 -2.65 10.49 15.35; O98 -5.19 9.04 15.34; Mo112 -3.45 8.94 16.57; N114 -1.81 9.08 17.65; N132 -4.43 7.62 17.65; H140 -4.20 10.23 17.48"}}], "rates": {"about": "Rates are by transition-state theory, from each named method's energies on r²SCAN+rVV10's structures, with a value for each temperature. The spread is the range of the methods' logarithms. rev-vdW-DF2 and optB88-vdW are close kin, so their agreement shows little. Gases are ideal, with their translation, rigid rotation, symmetry number and spin. Calculated vibrations are r²SCAN+rVV10's harmonic ones, of the whole molecule and of the surface's light atoms that it engages. A small imaginary one counts as real, and any under 50 cm⁻¹ is raised to that. Every site is taken to cover 0.2 nm², to match the calculated one, to ignore its neighbours and to trap each molecule that strikes it while it's empty. Desorption follows from that by detailed balance. “At once” marks a constant over kT/h, about 10¹³ s⁻¹, where this theory fails and no spread is given. A reaction's rate is how fast an unreacted site is converted for good, if that were its only reaction. A product can fall back until its by-product leaves, or until a further step uses it up, which is assumed to take a second. Only the time that a site spends unreacted is counted, so a rate can exceed that step's. The rate includes the wait for a molecule, so it can't exceed the collisions, and methods that all reach that limit may still differ on the barrier. Tunnelling, other conformers and a weakly bound molecule's free gliding are left out, so the spread isn't the whole error. These are single steps on an ideal face, and not rates of growth.", "celsius": [150, 250, 350, 450], "log10_collisions_with_a_site_per_second": [5.3, 5.2, 5.2, 5.1], "the_whole_molecule": {"vibrations": "calculated", "entropy_of_adsorption_J_per_mol_K_at_250_C_and_1_bar": -80, "desorption": {"log10_prefactor_per_second_at_250_C": 13.2, "arrhenius_activation_energy_eV_at_250_C": {"r²SCAN+rVV10": 0.03, "rev-vdW-DF2": 0.03, "optB88-vdW": 0.07}, "log10_rate_constant_per_second": {"r²SCAN+rVV10": [12.8, 12.9, 12.9, 12.9], "rev-vdW-DF2": [12.7, 12.8, 12.9, 12.9], "optB88-vdW": [12.3, 12.5, 12.6, 12.6], "spread": [0.5, 0.4, 0.3, 0.3]}}, "log10_share_of_sites_taken_if_it_did_not_react": {"r²SCAN+rVV10": [-7.5, -7.7, -7.7, -7.8], "rev-vdW-DF2": [-7.5, -7.6, -7.7, -7.8], "optB88-vdW": [-7.1, -7.3, -7.4, -7.5], "spread": [0.4, 0.4, 0.3, 0.3]}}, "reactions": [{"equation": "Mo(NMe₂)₃* + H₂ → MoH(NMe₂)₂* + HNMe₂", "vibrations": "calculated", "over_its_transition_state_from_the_bound_molecule": {"log10_prefactor_per_second_at_250_C": 11.1, "arrhenius_activation_energy_eV_at_250_C": {"r²SCAN+rVV10": 1.7, "rev-vdW-DF2": 1.65, "optB88-vdW": 1.73}, "log10_rate_constant_per_second": {"r²SCAN+rVV10": [-9.2, -5.3, -2.7, -0.8], "rev-vdW-DF2": [-8.7, -4.9, -2.3, -0.5], "optB88-vdW": [-9.6, -5.6, -2.9, -1.0], "spread": [0.9, 0.7, 0.6, 0.5]}}, "log10_reverse_rate_constant_per_second": {"r²SCAN+rVV10": [5.8, 7.2, 8.1, 8.8], "rev-vdW-DF2": [6.1, 7.4, 8.3, 9.0], "optB88-vdW": [5.8, 7.2, 8.2, 8.9], "spread": [0.3, 0.2, 0.2, 0.2]}, "log10_chance_that_a_colliding_molecule_reacts_before_it_leaves": {"r²SCAN+rVV10": [-22.0, -18.2, -15.6, -13.7], "rev-vdW-DF2": [-21.4, -17.7, -15.2, -13.4], "optB88-vdW": [-21.9, -18.1, -15.5, -13.7], "spread": [0.6, 0.5, 0.4, 0.3]}, "log10_rate_per_site_per_second": {"r²SCAN+rVV10": [-16.7, -13.0, -10.4, -8.6], "rev-vdW-DF2": [-16.1, -12.5, -8.2], "optB88-vdW": [-16.7, -12.9, -10.4, -8.5]}}]}, "run_times": ["r²SCAN+rVV10 relaxation, with the learned potential PET-MAD choosing the steps, 4 runs (139 to 141 atoms): 553 to 1,224 s each on 32 vCPUs (AMD EPYC, Intel Xeon).", "r²SCAN+rVV10 single point, with a search for lower electronic states, 7 runs (139 to 141 atoms): 422 to 1,250 s each on 32 vCPUs (AMD EPYC, Intel Xeon).", "r²SCAN+rVV10 relaxation of a molecule in the DFT code, with the learned potential PET-MAD choosing the steps, 2 runs (2 to 10 atoms): 13 to 34 s each on 8 vCPUs (AMD EPYC, Intel Xeon).", "r²SCAN+rVV10 single point of a molecule in the DFT code, with a search for lower electronic states, 2 runs (2 to 10 atoms): 18 to 38 s each on 8 vCPUs (AMD EPYC, Intel Xeon).", "search for the step's paths with the learned potential PET-MAD and D3(BJ) (141 atoms): 3,555 s on 16 vCPUs (AMD EPYC).", "r²SCAN+rVV10 search for saddles and their ends in the DFT code, with the learned potential PET-MAD choosing the steps (141 atoms): 3,977 s on 32 vCPUs (AMD EPYC).", "r²SCAN+rVV10 relaxation, with the learned potential PET-MAD choosing the steps (131 atoms): 711 s on 16 vCPUs (AMD EPYC).", "r²SCAN+rVV10 single point, with a search for lower electronic states (131 atoms): 1,228 s on 16 vCPUs (AMD EPYC).", "anneals by molecular dynamics, and relaxations with a learned potential, and not DFT (131 atoms): 56 s on one shared H100.", "rev-vdW-DF2 single point of a molecule in the DFT code, with a search for lower electronic states, 2 runs (2 to 10 atoms): 10 to 15 s each on 8 vCPUs (AMD EPYC).", "optB88-vdW single point of a molecule in the DFT code, with a search for lower electronic states, 2 runs (2 to 10 atoms): 10 to 18 s each on 8 vCPUs (AMD EPYC).", "RPBE single point of a molecule in the DFT code, with a search for lower electronic states, 2 runs (2 to 10 atoms): 6 to 8 s each on 8 vCPUs (AMD EPYC).", "rev-vdW-DF2 single point, with a search for lower electronic states (139 atoms): 680 s on 32 vCPUs (Intel Xeon).", "optB88-vdW single point, with a search for lower electronic states (139 atoms): 416 s on 32 vCPUs (Intel Xeon).", "RPBE single point, with a search for lower electronic states (139 atoms): 285 s on 32 vCPUs (AMD EPYC).", "rev-vdW-DF2 single points on 4 structures in the DFT code, with a search for lower electronic states (141 atoms): 1,073 s on 32 vCPUs (AMD EPYC).", "optB88-vdW single points on 4 structures in the DFT code, with a search for lower electronic states (141 atoms): 1,339 s on 32 vCPUs (AMD EPYC).", "RPBE single points on 4 structures in the DFT code, with a search for lower electronic states (141 atoms): 992 s on 32 vCPUs (AMD EPYC).", "r²SCAN+rVV10 force constants by finite differences in the DFT code, 4 runs (139 to 141 atoms): 2,161 to 9,825 s each on 32 vCPUs (AMD EPYC, Intel Xeon).", "r²SCAN+rVV10 force constants by finite differences in the DFT code, 2 runs (2 to 10 atoms): 25 to 198 s each on 8 vCPUs (AMD EPYC).", "r²SCAN+rVV10 force constants by finite differences in the DFT code, 3 runs (131 to 141 atoms): 370 to 12,169 s each on 16 vCPUs (AMD EPYC, Intel Xeon)."]}